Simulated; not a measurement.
{"material": "HfC on CdTe(001)", "family": "semiconductors under one contact", "design": {"semiconductor": "CdTe", "face": "(001)", "contact": "HfC"}, "name": "HfC on CdTe(001)", "semiconductor": "CdTe", "semiconductor_face": "(001)", "contact": "HfC", "contact_structure": "rock salt", "contact_space_group": "Fm-3m", "spin": "none, so any magnetic order is left out", "terminating_element": null, "segregated_element": null, "method": "Periodic cells of alternating semiconductor and contact, each with two interfaces and its own orientation of the contact, which takes the strain. The learned potential PET-MAD chose each cell's endings and arrangement. Our DFT code then relaxed all but the semiconductor's middle in r²SCAN (PAW, 480 eV). A barrier joins r²SCAN's Fermi level to the bulk's HSE06 band edges through the electrostatic potential in that middle, with spin–orbit coupling in the valence edge. It and the interface energy are means of the cell's two interfaces. The interface energy is against the bulk semiconductor and the strained contact, whose strain energy is the learned potential's, at the chemical potentials given, which are in the middle of any range that is left free, and against the pure element for any added atoms. That with no reservoir has each cell at the potentials that favour it least, of those that the two crystals allow. A relaxation has settled once its forces are under 0.12 eV/Å and the next step promises under 0.03 eV, or once they are under 0.35 eV/Å and two steps have gained under 0.03 eV.", "check_against_measurements": {"summary": "The calculated electron barriers were compared with 84 published values, for cleanly laid metals and a few silicides on 16 semiconductors, and their difference between two semiconductors under one contact was 0.42 eV off (root mean square), or 0.38 eV without two partly finished cases. Diamond, SiC, GaN and ZnO were then set aside, as their barriers had been 0.6 to 1.2 eV off in separate checks of changing the contact, and on the other eleven it was 0.30 eV off, against 0.58 eV for predicting none, with barriers that were 0.16 eV too low on average, and nearly 0.4 eV on ZnS, ZnTe and CdTe. The difference between two contacts on one III–V crystal was worse than predicting none, and so was that between two nitrides or other such compounds on Si or Ge. On Ge, counting a later comparison, six of the seven contacts that were calculated under 0.35 eV measure 0.49 to 0.60. The ordered alloys, InAs, GaSb, AlSb, AlP, BP, BAs, BeTe, CdSe, the polar faces of CdS, compound contacts on any of these but Si and Ge, hole barriers, interface energies and the effect of changing the face are unchecked.", "properties": {"electron barrier": {"bar": "missed, with an error in a change of 0.42 eV, against a bar of 0.40 and 1.50 for predicting no change, once two partly finished cases are counted", "least_change_taken_as_resolved": "0.45 eV"}}, "failed": {"a barrier's change between two contacts on one III–V crystal": "an error in a change of 0.22 eV, against a bar of 0.40 and 0.17 for predicting no change", "a barrier's change between two nitrides or other such compounds on Si or Ge": "an error in a change of 0.36 eV, against a bar of 0.40 and 0.26 for predicting no change"}}, "notes": ["with one cell, the barrier is that of the arrangement found, and another search could give a different one", "every interface is clean and at 0 K; the search lets the outer 3 to 4 Å of each crystal mix, which for a reactive metal can take up most or all of the contact, as that may be only 11 Å thick", "the search is short and can miss the lowest arrangement, and the barriers have no image lowering or band bending", "the k-mesh is shifted to leave out the zone's centre, so states at a band's very edge aren't sampled; a negative barrier means that the Fermi level lies in the band, and its size is rough", "VASP supplied the band edges' small steps from the k-mesh to the true extrema, and the spin–orbit shift"], "caution": "Some of these results are doubtful; see the notes after them.", "electron_barrier_eV": 0.64, "hole_barrier_eV": 0.6, "hse06_band_gap_eV": 1.24, "interface_energy_J_per_m2": 1.37, "interface_energy_with_no_reservoir_J_per_m2": 2.01, "values_are": "means over the cells", "cells_without_a_result": 0, "barrier_standard_error_eV": 0.27, "barrier_standard_error_is": "from the difference between a cell's two interfaces", "chemical_potentials_against_the_elements_eV": {"Cd": -0.57, "Te": -0.57, "Hf": -1.14, "C": -1.14}, "cells": [{"contact_face": "(100)", "contact_strains_percent": [-0.0, -0.0], "area_angstrom2": 43.0, "formula": "C22Cd13Hf24Te15", "electron_barrier_eV": 0.64, "hole_barrier_eV": 0.6, "interface_energy_J_per_m2": 1.37, "rough_electron_barriers_at_the_semiconductors_upper_and_lower_faces_from_the_field_in_its_middle_eV": [0.92, 0.37], "k_mesh": [4, 4, 1], "largest_force_eV_per_angstrom": 0.086, "relaxation_settled": true, "thickest_mixed_layer_angstrom": 0.0, "contact_atoms": 46, "contact_atoms_over_3.6_angstrom_from_the_semiconductors": 34, "structure_from_the_learned_potential": {"lattice_angstrom": [[4.639, 4.639, 0.0], [-4.639, 4.639, 0.0], [1.962, 1.782, 36.963]], "species": ["Hf", "Hf", "C", "C", "Hf", "C", "C", "Hf", "C", "Hf", "Hf", "C", "Hf", "Hf", "C", "Te", "Cd", "Te", "Cd", "Te", "Te", "Cd", "Cd", "Te", "Te", "Cd", "Cd", "Te", "Te", "Cd", "Cd", "Te", "Te", "Cd", "Cd", "Te", "Te", "Cd", "Cd", "Te", "Te", "Cd", "Te", "C", "C", "C", "Hf", "Hf", "Hf", "Hf", "Hf", "Hf", "C", "C", "C", "C", "Hf", "Hf", "C", "C", "C", "C", "Hf", "Hf", "Hf", "Hf", "C", "C", "C", "C", "Hf", "Hf", "Hf", "Hf"], "cartesian_positions_angstrom": [[2.669, 5.175, -15.868], [-1.983, 5.168, -15.807], [0.372, 5.165, -15.688], [2.656, 2.878, -15.672], [0.349, 7.502, -15.76], [-1.972, 2.831, -15.666], [0.325, 0.538, -15.659], [0.338, 2.844, -15.73], [-1.938, 5.187, -13.568], [0.253, 5.207, -13.496], [2.701, 2.742, -13.462], [0.332, 7.477, -13.433], [-2.01, 2.969, -13.425], [0.464, 0.502, -13.403], [0.335, 2.854, -13.324], [2.628, 5.131, -11.597], [0.128, 2.925, -10.996], [-2.396, 4.886, -10.886], [-4.259, 4.532, -8.812], [0.0, 2.562, -8.208], [-0.015, 6.569, -8.242], [-2.453, 2.318, -6.549], [2.43, 2.348, -6.562], [-2.32, 4.639, -4.92], [2.32, 4.639, -4.92], [4.639, 4.639, -3.28], [0.0, 4.639, -3.28], [0.0, 2.32, -1.64], [0.0, 6.959, -1.64], [2.32, 6.959, 0.0], [2.32, 2.32, 0.0], [-2.32, 4.639, 1.64], [2.32, 4.639, 1.64], [4.639, 4.639, 3.28], [0.0, 4.639, 3.28], [0.0, 2.32, 4.92], [0.0, 6.959, 4.92], [2.32, 6.953, 6.668], [2.321, 2.315, 6.479], [-2.47, 4.779, 8.221], [2.453, 4.487, 8.224], [-0.01, 4.638, 9.477], [2.304, 6.957, 10.558], [-0.015, 4.635, 11.91], [2.303, 2.317, 11.963], [4.624, 4.637, 12.001], [-2.363, 4.772, 12.016], [2.332, 4.502, 12.019], [-0.128, 6.984, 12.06], [0.096, 2.29, 12.063], [-0.015, 4.636, 14.29], [4.625, 4.637, 14.322], [-2.331, 4.618, 14.23], [2.3, 4.653, 14.233], [-0.034, 2.32, 14.242], [0.003, 6.951, 14.238], [2.305, 2.317, 14.365], [2.305, 6.956, 14.412], [2.306, 6.954, 16.585], [4.624, 4.636, 16.602], [-0.014, 4.634, 16.59], [2.304, 2.316, 16.608], [-0.006, 2.32, 16.616], [-2.331, 4.645, 16.617], [2.303, 4.629, 16.619], [-0.022, 6.955, 16.608], [2.304, 4.634, 18.931], [-0.014, 6.954, 18.902], [-0.014, 2.316, 18.926], [-2.333, 4.635, 18.917], [4.624, 4.628, 18.902], [2.298, 6.954, 18.904], [2.316, 2.32, 18.906], [-0.011, 4.646, 18.896]]}, "structure_relaxed_in_r2scan": {"lattice_angstrom": [[4.639, 4.639, 0.0], [-4.639, 4.639, 0.0], [1.959, 1.777, 37.001]], "species": ["Hf", "Hf", "C", "C", "Hf", "C", "C", "Hf", "C", "Hf", "Hf", "C", "Hf", "Hf", "C", "Te", "Cd", "Te", "Cd", "Te", "Te", "Cd", "Cd", "Te", "Te", "Cd", "Cd", "Te", "Te", "Cd", "Cd", "Te", "Te", "Cd", "Cd", "Te", "Te", "Cd", "Cd", "Te", "Te", "Cd", "Te", "C", "C", "C", "Hf", "Hf", "Hf", "Hf", "Hf", "Hf", "C", "C", "C", "C", "Hf", "Hf", "C", "C", "C", "C", "Hf", "Hf", "Hf", "Hf", "C", "C", "C", "C", "Hf", "Hf", "Hf", "Hf"], "cartesian_positions_angstrom": [[2.661, 5.177, -15.855], [-1.982, 5.176, -15.8], [0.364, 5.171, -15.71], [2.656, 2.88, -15.692], [0.348, 7.507, -15.755], [-1.972, 2.84, -15.686], [0.332, 0.543, -15.679], [0.338, 2.848, -15.739], [-1.932, 5.195, -13.574], [0.279, 5.213, -13.497], [2.71, 2.772, -13.461], [0.326, 7.476, -13.432], [-1.998, 2.955, -13.427], [0.446, 0.511, -13.408], [0.328, 2.855, -13.327], [2.625, 5.136, -11.596], [0.136, 2.934, -10.988], [-2.382, 4.891, -10.857], [-4.261, 4.509, -8.805], [-0.016, 2.534, -8.188], [-0.032, 6.555, -8.234], [-2.477, 2.321, -6.548], [2.42, 2.344, -6.559], [-2.32, 4.639, -4.92], [2.32, 4.639, -4.92], [4.639, 4.639, -3.28], [0.0, 4.639, -3.28], [0.0, 2.32, -1.64], [0.0, 6.959, -1.64], [2.32, 6.959, 0.0], [2.32, 2.32, 0.0], [-2.32, 4.639, 1.64], [2.32, 4.639, 1.64], [4.639, 4.639, 3.28], [0.0, 4.639, 3.28], [0.0, 2.32, 4.92], [0.0, 6.959, 4.92], [2.32, 6.953, 6.653], [2.32, 2.315, 6.463], [-2.495, 4.786, 8.213], [2.482, 4.481, 8.216], [-0.009, 4.632, 9.434], [2.302, 6.955, 10.516], [-0.015, 4.635, 11.889], [2.304, 2.316, 12.006], [4.624, 4.636, 11.999], [-2.357, 4.751, 12.02], [2.326, 4.52, 12.02], [-0.106, 6.979, 12.059], [0.076, 2.292, 12.058], [-0.016, 4.636, 14.31], [4.622, 4.635, 14.321], [-2.329, 4.625, 14.25], [2.299, 4.647, 14.25], [-0.035, 2.321, 14.26], [0.004, 6.95, 14.262], [2.305, 2.316, 14.354], [2.305, 6.954, 14.422], [2.305, 6.955, 16.581], [4.622, 4.639, 16.616], [-0.016, 4.632, 16.606], [2.3, 2.316, 16.616], [-0.001, 2.315, 16.631], [-2.337, 4.646, 16.634], [2.302, 4.623, 16.64], [-0.031, 6.955, 16.628], [2.303, 4.64, 18.953], [-0.013, 6.954, 18.946], [-0.016, 2.317, 18.974], [-2.336, 4.632, 18.942], [4.622, 4.624, 18.93], [2.293, 6.955, 18.94], [2.311, 2.316, 18.929], [-0.017, 4.646, 18.922]]}}], "notes_on_the_results": {"notes": ["in cell 1 the two interfaces together are rich in the semiconductor's anions, as the search could choose among a face's endings and add atoms; a real contact with fewer to draw on could have another barrier", "the search could add or remove atoms at the chemical potentials given, as if from a reservoir, and the interface energy includes what that gained; had the two crystals been their only source, with pure elements left over, the same cells would give 2.01 J/m², or less if those elements reacted in turn", "the calculated gap is 0.2 to 0.4 eV narrower than the measured one"]}, "run_times": ["structure search with the learned potential PET-MAD (74 atoms): 450 s on 16 vCPUs (AMD EPYC).", "r²SCAN relaxation in our DFT code (74 atoms): 105 s on 16 vCPUs (AMD EPYC).", "r²SCAN single point in our DFT code (74 atoms): 188 s on 16 vCPUs (AMD EPYC)."]}